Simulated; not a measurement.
{"formula": "Zr4FeAg", "space_group": "P4/mcc", "property": "magnetic ground state among collinear orders", "method": {"name": "r²SCAN", "program": "dft", "known_error": "On metals of V to Ni other than oxides and halides in our tests, it told rightly whether a magnet has a net moment or is an antiferromagnet in 82 of 96, made strong magnets' net moments 14% too large on average, and gave moments to 13 of 22 that have no magnetic order. Its competing phases and elements may have used any of our builds. Put on one zero, their energies agreed within 0.13 meV per atom in nine of ten, but about one magnetic run in fifty ended in another state."}, "notes": ["The moments are spins alone, and a site's is that within a sphere whose radius is about 0.4 of its atom's shortest bond.", "r²SCAN puts the magnetic metals Cr, Fe and Co too low in energy beside many of their compounds, so one that has been made can seem unstable, most of all where that element is among its competing phases.", "Plain r²SCAN's moments in the antiferromagnetic metals that we tested were about right where the measured ones are large, but 1 to 2 μB too high where those are about 2 μB or less. Plain r²SCAN also gives moments, small or large, to many metals that have no magnetic order."], "caution": "Some of these results are doubtful; see the notes after them.", "values": {"magnetic_order": "antiferromagnetic", "kind_of_order_is_decided_in_this_method": true, "net_moment_μB_per_formula_unit": 0.0, "site_moments_μB": {"Fe": [1.08, -1.08]}, "list_of_orders": [{"order": "the ground state's order (spins opposed in all of the Fe–Fe pairs at 2.82 Å and all at 6.55 Å)", "energy_meV_per_magnetic_atom": -10.9}, {"order": "spins opposed in none of the Fe–Fe pairs at 2.82 Å and all at 6.55 Å", "energy_meV_per_magnetic_atom": -6.3}, {"order": "spins opposed in all of the Fe–Fe pairs at 2.82 Å and half at 6.55 Å (0.7 μB on Fe)", "energy_meV_per_magnetic_atom": -2.0}, {"order": "spins opposed in none of the Fe–Fe pairs at 2.82 Å and half at 6.55 Å (0.7 μB on Fe)", "energy_meV_per_magnetic_atom": -0.8}, {"order": "parallel spins (0.6 μB on Fe)", "energy_meV_per_magnetic_atom": 0}]}, "structure": {"cell": {"a": 6.553, "c": 5.65}, "sites": [["Zr", "8m", 0.147, 0.3138, 0], ["Fe", "2a", 0, 0, 0.25], ["Ag", "2c", 0.5, 0.5, 0.25]], "relaxed_in": "r²SCAN", "starting_structure": "a guess, made by putting other elements into a known structure and scaling its cell"}, "ground_state": {"method": "r²SCAN", "program": "dft", "energy_above_hull_meV_per_atom": 94}, "notes_on_the_results": {"notes": ["By their coarse meshes of k-points, the list's energies can be several meV off.", "Spins are opposed in all of the Fe–Fe pairs at 2.83 Å. The spins form alternating (112) layers, 2.4 Å apart.", "This is the lowest state found from 15 collinear starts. The list's distances and energies, per Fe, are from rougher runs with fewer k-points, on the structure relaxed from parallel spins. With the two compared states relaxed and with the full k-points, this state lies 9.4 meV per Fe below parallel spins. The list leaves out further states, from +0.1 up."]}}